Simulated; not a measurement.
{"formula": "RuC4O4", "space_group": "Ibam", "property": "large polarons", "method": {"name": "r²SCAN+rVV10, by Fröhlich's model and Feynman's solution of it, from the band masses, the Born charges and the vibrations at Γ, with the response to a field in r²SCAN", "program": "dft", "known_error": "In our tests on six simple semiconductors and halides, the electrons' coupling lay within 20% of the value that follows from measurements in five (listed by Devreese, arXiv:cond-mat/0004497) and was half of it in CuCl (whose measured phonon we took from memory), and holes, edges of d or f bands and compounds of Pb, Bi or Po weren't tested."}, "notes": ["Masses are in electron masses, at the polar phonons' energy from each band edge, and α is the Fröhlich coupling. The model leaves out short-range forces, which can trap a carrier whatever its α.", "Here k is in the reciprocal vectors of the cell that is given.", "The remaining notes are on the crystal's structure and ground state.", "The gap in r²SCAN+rVV10 is typically 20 to 30% too narrow, by our tests."], "values": {"electron_frohlich_coupling": null, "electron_polaron_binding_meV": null, "electron_polaron_mass_m_e": null, "hole_frohlich_coupling": 3.63, "hole_polaron_binding_meV": 152, "hole_polaron_mass_m_e": null, "mean_longitudinal_polar_phonon_meV": 37}, "structure": {"cell": {"a": 6.768, "b": 13.975, "c": 5.726}, "sites": [["Ru", "4c", 0, 0, 0], ["C", "8j", 0.1211, 0.1257, 0], ["C", "8j", 0.2578, 0.9403, 0], ["O", "8j", 0.0904, 0.4045, 0], ["O", "8j", 0.1923, 0.1998, 0]], "relaxed_in": "r²SCAN+rVV10", "starting_structure": "a calculated one from the Materials Project"}, "ground_state": {"method": "r²SCAN+rVV10", "program": "dft", "energy_above_hull_meV_per_atom": 230, "magnetic_order": "none"}, "notes_on_the_results": {"notes": ["ε∞ is 3.57 and ε₀ is 6.43, and 1/ε∞ − 1/ε₀, as a mean over directions, is 0.106. The longitudinal polar modes that screen most lie between 9 and 257 meV. One mean stands for them only roughly.", "Electrons, at the zone-boundary point k = (0, 1, 0): the conductivity mass is 2.4, and α uses ⟨√m⟩² = 3.8. Summed over the polar modes, α is 4.87, and with a mean phonon of 36 meV the length √(ħ/2mω) is 5.3 Å. The polaron is bound by 188 meV, and its mass is 17. With the band's anisotropy, the coupling adds to the polaron's mass, to first order, as α = 7.28 would in a round band. By direction and band, the masses run from about 0.92 to 25 or more, so one mass stands for them only roughly. The polaron's mass is unsure, since at so strong a coupling it rises steeply with any error in α, and the carrier may trap itself. The conductivity mass and the polaron's mass are unsure, since they depend on how the band is interpolated and averaged between the calculated directions. None of these numbers for the electrons counts as a value, since in r²SCAN+rVV10 another valley at Γ, or a flat stretch of the band, lies within 0.05 eV of their edge, and the model leaves that out.", "Holes, at a point near k = (0.37, 0, 0): the conductivity mass is 2.4, and α uses ⟨√m⟩² = 2.8. Summed over the polar modes, α is 3.63, and with a mean phonon of 40 meV the length √(ħ/2mω) is 5.9 Å. The polaron is bound by 152 meV, and its mass is 8.3. With the band's anisotropy, the coupling adds to the polaron's mass, to first order, as α = 5.64 would in a round band. By direction and band, the masses run from about 1.0 to 6.5 or more, so one mass stands for them only roughly. The polaron's mass counts as no value, since at so strong a coupling it rises steeply with any error in α, and the carrier may trap itself.", "Each band within 0.12 eV of an edge is calculated out to 0.4 Å⁻¹ from it, and interpolated smoothly between the calculated directions. The conductivity mass is from the carriers' mean squared speed in those bands, by Boltzmann's weights. Their kT is set to two fifths of the phonons' energy, so that a parabolic band's current would be carried at that energy.", "For the coupling and the range of masses, a band is taken as a parabola in each direction, which understates α and the polaron's mass where it flattens further out. Where it doesn't reach the phonons' energy, the parabola is fitted where it comes nearest to that, and is rough. In the coupling, a split-off band counts by its Boltzmann factor at 300 K, or is left out if it's over 0.04 eV away and flat in some direction. A polaron's mass is the conductivity mass times the factor that Feynman's whole solution gives for the ellipsoid that best fits its band."]}, "run_times": {"this_property": ["r²SCAN+rVV10 finite-difference Γ-point phonons with their ground state (18 atoms, 72 k-points): 7 s on one H100 GPU.", "r²SCAN DFPT permittivity and Born charges with their ground state (18 atoms, 72 k-points, further k-points of its own for the field's response): 13 s on 16 vCPUs (AMD EPYC).", "r²SCAN+rVV10 single point with band energies, 2 runs (18 atoms, 32 k-points): 11 s (bands at 56 k-points) and 16 s (bands at 98 k-points) on 16 vCPUs (Intel Xeon).", "r²SCAN+rVV10 single point with band energies, 2 runs (18 atoms, 32 k-points, bands at 4 k-points): 10 to 11 s each on 4 vCPUs (Intel Xeon).", "Together these used 12 vCPU-minutes and 7 s of an H100."]}}